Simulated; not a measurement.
{"formula": "Mg2ScSbO6", "space_group": "R3", "property": "infrared spectrum", "method": {"name": "r²SCAN, from the harmonic vibrations at Γ and the Born charges", "program": "dft", "known_error": "In our tests of r²SCAN on 200 measured infrared and Raman lines of 41 crystals, half of the frequencies were within 1.6% and nine in ten within 7%, soft ones worst, but no intensity was compared with a measurement."}, "notes": ["By symmetry, the optical modes are 9A + 9E, seen in both Raman and infrared spectra.", "Only a few kinds of bond are examined in naming a mode's motion, so it may also stretch others.", "The lines are at their harmonic, transverse frequencies. Stability away from Γ wasn't calculated. Intensities are areas, averaged over directions and for a mole of the formula as it's written. A relative one has the largest as 100. Brackets give the direction of the field that is absorbed. Only the main shares of the kinetic energy are given.", "The values leave out spin–orbit coupling.", "The remaining notes are on the crystal's structure and ground state.", "The gap in r²SCAN is typically 20 to 30% too narrow, by our tests."], "structure": {"cell": {"a": 5.205, "c": 14.033}, "sites": [["Mg", "3a", 0, 0, 0], ["Mg", "3a", 0, 0, 0.4952], ["Sc", "3a", 0, 0, 0.2098], ["Sb", "3a", 0, 0, 0.7025], ["O", "9b", 0.0339, 0.3464, 0.7706], ["O", "9b", 0.041, 0.6709, 0.275]], "relaxed_in": "r²SCAN", "starting_structure": "a calculated one from the Alexandria database"}, "values": {"infrared_active_lines": 18, "strongest_line_cm-1": 429, "its_intensity_km_per_mol": 1668, "total_intensity_km_per_mol": 8121, "highest_polar_longitudinal_frequency_cm-1": 762, "lines": [{"frequency_cm-1": 221, "symmetry": "A (∥ c)", "relative_intensity": 2, "raman_active": true, "kinetic_energy": "Mg 48%, Sc 29%, Sb 19%"}, {"frequency_cm-1": 263, "symmetry": "E (⊥ c)", "relative_intensity": 19, "raman_active": true, "kinetic_energy": "Sc 38%, Mg 24%, Sb 21%"}, {"frequency_cm-1": 276, "symmetry": "E (⊥ c)", "relative_intensity": 17, "raman_active": true, "kinetic_energy": "O 78%"}, {"frequency_cm-1": 288, "symmetry": "A (∥ c)", "relative_intensity": 57, "raman_active": true, "kinetic_energy": "O 52%, Sc 28%"}, {"frequency_cm-1": 296, "symmetry": "E (⊥ c)", "relative_intensity": 23, "raman_active": true, "kinetic_energy": "O 77%"}, {"frequency_cm-1": 298, "symmetry": "A (∥ c)", "relative_intensity": 24, "raman_active": true, "kinetic_energy": "Mg 76%, O 20%", "motion": "stretches Mg–O"}, {"frequency_cm-1": 330, "symmetry": "E (⊥ c)", "relative_intensity": 3, "raman_active": true, "kinetic_energy": "Mg 54%, O 20%, Sc 19%"}, {"frequency_cm-1": 388, "symmetry": "E (⊥ c)", "relative_intensity": 42, "raman_active": true, "kinetic_energy": "Mg 43%, O 34%"}, {"frequency_cm-1": 388, "symmetry": "A (∥ c)", "relative_intensity": 4, "raman_active": true, "kinetic_energy": "O 58%, Mg 27%", "motion": "stretches Mg–O"}, {"frequency_cm-1": 424, "symmetry": "A (∥ c)", "relative_intensity": 3, "raman_active": true, "kinetic_energy": "O 54%, Sc 18%, Mg 16%"}, {"frequency_cm-1": 429, "symmetry": "E (⊥ c)", "relative_intensity": 100, "raman_active": true, "kinetic_energy": "O 61%, Mg 35%", "motion": "stretches Mg–O"}, {"frequency_cm-1": 439, "symmetry": "A (∥ c)", "relative_intensity": 15, "raman_active": true, "kinetic_energy": "O 93%", "motion": "stretches Mg–O"}, {"frequency_cm-1": 493, "symmetry": "E (⊥ c)", "relative_intensity": 63, "raman_active": true, "kinetic_energy": "O 90%", "motion": "stretches Mg–O"}, {"frequency_cm-1": 522, "symmetry": "A (∥ c)", "relative_intensity": 14, "raman_active": true, "kinetic_energy": "O 94%", "motion": "stretches Mg–O"}, {"frequency_cm-1": 553, "symmetry": "E (⊥ c)", "relative_intensity": 20, "raman_active": true, "kinetic_energy": "O 96%", "motion": "stretches Sb–O"}, {"frequency_cm-1": 602, "symmetry": "A (∥ c)", "relative_intensity": 41, "raman_active": true, "kinetic_energy": "O 95%", "motion": "stretches Sb–O"}, {"frequency_cm-1": 641, "symmetry": "E (⊥ c)", "relative_intensity": 39, "raman_active": true, "kinetic_energy": "O 96%", "motion": "stretches Sb–O"}, {"frequency_cm-1": 721, "symmetry": "A (∥ c)", "relative_intensity": 0, "raman_active": true, "kinetic_energy": "O 100%", "motion": "stretches Sb–O"}]}, "ground_state": {"method": "r²SCAN", "program": "dft", "energy_above_hull_meV_per_atom": 0, "magnetic_order": "none"}, "notes_on_the_results": {"notes": ["The Born charges, as means over directions and each element's atoms, are 2.06 for Mg, 3.98 for Sc, 4.79 for Sb and −2.15 for O. A line's dipole needn't follow from the mean Born charges, since their principal values run from −3.12 to −1.56 for O."]}, "run_times": {"this_property": ["r²SCAN DFPT Γ-point phonons, permittivity and Born charges with their ground state (10 atoms, 98 k-points, further k-points of its own for the field's response): 5 s on one H100 GPU."]}}